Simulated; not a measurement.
{"what": "The passage of one Mg atom through monolayer 1H-WSe₂ with one Se vacancy in the upper face.", "series": ["Metals through monolayer 1H-WSe₂ with one Se vacancy in the upper face (the metal changes)", "Mg through openings in monolayer 1H-WSe₂ (the opening changes)", "Mg through sheets with one chalcogen vacancy in the upper face (the sheet changes)"], "method": "Plane-wave PAW DFT in our DFT code, with a smooth cutoff about 450 eV, Gaussian smearing of 0.01 eV, a dipole correction and a search for lower electronic states at each minimum and top. Structures, and every value that names no other method, are from r²SCAN+rVV10 on Γ alone, at its own lattice constant. The values of HSE06+rVV10, rev-vdW-DF2, RPBE are single points at those structures, and not their own minima or saddles. HSE06's rVV10 has our DFT code's own fitted damping. RPBE has no dispersion. Each value under energies includes the change that r²SCAN+rVV10 gave on a Γ-centred 3×3 k-mesh. The periodic cell is neutral, with one guest, and the sheet free-standing, with no substrate, metal film or field. Energies are static, with no zero-point or thermal terms, and with collinear spin and no spin–orbit coupling.", "search": "The learned potential PET-MAD-S 1.6 proposed the structures: it dropped the atom on up to ten spots of each face (or of one, where they're alike) and put it at 16 random places in the sheet, all within 2.5 Å of the defect's middle, and relaxed 13 ways through, of which 3 had their minima relaxed in DFT. The minima and tops given here were then relaxed in r²SCAN+rVV10, with every atom free and the cell fixed, the tops by a climbing elastic band. The atom was also dropped into the widest channel in r²SCAN+rVV10 itself. The path is the lowest over all those hops, which may be joined through copies by symmetry. Hops that looked far lower than the highest weren't climbed. No path was tried on which the atom stays behind in place of one of the sheet's, so a lower route may exist.", "lab_check": "The barriers are unchecked, as we found no measured one for a metal's passage through a known opening. Against related measurements, mostly on supported sheets or bulk crystals, r²SCAN+rVV10 missed two of our marks. Taking a top under the free atom's energy plus 0.3 eV as passable, it gave 4 of 5 reported outcomes (3 of them inferred with DFT's help), but not the only one that was blocked, Au at bilayer silica. For K on graphene it gave a binding 46% (0.46 eV) stronger, and a height just over 7% lower, than those on graphite, against marks of 25% and 7%. It met our marks on 6 bond lengths in graphene's holes (1.2% off on average; 4 are EXAFS fits of N-doped carbon powders) and on adatoms' sites and magnetism (5 of 6 right, but not Co's site).", "known_errors": "The search can miss a lower path or minimum. A second one, with other random starts and twice the effort, moved 5 of 58 random cases' barriers by over 0.1 eV: one down by 0.4 eV (53%), and four up by 8 to 14%. Another learned potential led DFT to a barrier over 0.1 eV lower in 2 of 27 (by 4 to 5%), and to such a deeper minimum in 1 of 28 (by 7% of its binding). Cells about twice as large moved 10 barriers by 0.05 eV on average (1.5% of their mean, but 45% of the smallest), and their binding energies by up to 7%, though the cases that depend most on the k-mesh weren't among them. In 4 cases VASP, on the same structures, differed by up to 0.02 eV in the barrier (at most 8%) and up to 0.13 eV in the binding energy (29% of that one).", "definitions": "A minimum counts if the guest has pulled none of the sheet's atoms from its place and lies within 3.3 Å of the defect's axis, or else only where no other was found. A landing is the lowest such one that an atom dropped from that side relaxed into, which can lie within the sheet, or at which the proposed paths stopped at over 2.2 Å from the middle on that side, if the way from there has the same top. A barrier is the path's top over that landing, so it leaves out the energy to get away again afterwards. The binding energy is the free atom's and the empty sheet's, less that of the deepest minimum that counts, which needn't lie on the path. A height is over the sheet's middle plane, as that lies about the atom. The solid metal is hcp Mg.", "doubts": ["Some of these results are doubtful; see the notes after them."], "empty_sheet": {"cell": "W27Se53", "unstrained_lattice_constant_A": 3.299, "faces_are_alike": false, "widest_straight_channel_radius_to_the_nuclei_A": 1.81, "cell_moment_muB": {"r²SCAN+rVV10": 0.0, "HSE06+rVV10": 0.0, "rev-vdW-DF2": 0.0, "RPBE": 0.0}, "highest_filled_and_lowest_empty_level_from_the_upper_vacuum_eV": {"r²SCAN+rVV10": [-5.37, -4.03], "HSE06+rVV10": [-5.6, -3.85]}, "about": "This is the lowest form that was found from starts near the plain cut. One whose atoms have hopped to other sites could be lower.", "largest_move_as_the_opening_relaxed_A": 0.21}, "free_atom_moment_muB": {"r²SCAN+rVV10": 0.0, "HSE06+rVV10": 0.0, "rev-vdW-DF2": 0.0, "RPBE": 0.0}, "energies": {"barrier_from_above_eV": {"r²SCAN+rVV10": 4.47, "HSE06+rVV10": 4.55, "rev-vdW-DF2": 4.49, "RPBE": 4.61}, "barrier_from_below_eV": {"r²SCAN+rVV10": 3.36, "HSE06+rVV10": 3.22, "rev-vdW-DF2": 3.61, "RPBE": 3.72}, "binding_energy_eV": {"r²SCAN+rVV10": 1.5, "HSE06+rVV10": 1.64, "rev-vdW-DF2": 0.95, "RPBE": 0.62}, "top_over_the_free_atom_eV": {"r²SCAN+rVV10": 2.97, "HSE06+rVV10": 2.9, "rev-vdW-DF2": 3.54, "RPBE": 4.0}, "deepest_minimum_over_the_solid_metal_eV": {"r²SCAN+rVV10": 0.32}, "top_over_the_solid_metal_eV": {"r²SCAN+rVV10": 4.78}, "deepest_minimum_over_an_adatom_on_the_perfect_sheet_eV": {"r²SCAN+rVV10": -1.23, "HSE06+rVV10": -1.34, "rev-vdW-DF2": -0.7, "RPBE": -0.67}, "top_over_an_adatom_on_the_perfect_sheet_eV": {"r²SCAN+rVV10": 3.24, "HSE06+rVV10": 3.2, "rev-vdW-DF2": 3.79, "RPBE": 3.94}}, "agreement": {"barrier_from_above": "The 4 functionals span 0.14 eV (3% of r²SCAN+rVV10's value), and agree on the sign.", "binding_energy": "The 4 functionals span 1.02 eV (68% of r²SCAN+rVV10's value), and agree on the sign.", "top_over_the_free_atom": "The 4 functionals span 1.10 eV (37% of r²SCAN+rVV10's value), and agree on the sign."}, "rates": {"about": "log₁₀ of the passages a second of an atom at the upper landing, by Arrhenius's law with an assumed, and not calculated, attempt frequency of 10¹³ per second. It leaves out getting away on the far side, and the atom's leaving by easier ways.", "at_100_C": {"r²SCAN+rVV10": -47.4, "HSE06+rVV10": -48.5, "rev-vdW-DF2": -47.6, "RPBE": -49.3, "spread_in_decades": 1.9}, "at_400_C": {"r²SCAN+rVV10": -20.5, "HSE06+rVV10": -21.1, "rev-vdW-DF2": -20.6, "RPBE": -21.5, "spread_in_decades": 1.0}}, "landing_from_above": {"height_A": 2.03, "nearest_neighbours_A": {"W": [2.79, 2.79, 2.79]}, "guest_hirshfeld_moment_muB": 0.12, "guest_bader_charge_e": 1.51, "largest_move_of_a_sheet_atom_A": 0.13, "cell_moment_muB": {"r²SCAN+rVV10": 2.0, "HSE06+rVV10": 2.0, "rev-vdW-DF2": 2.0, "RPBE": 2.0}, "highest_filled_and_lowest_empty_level_from_the_upper_vacuum_eV": {"r²SCAN+rVV10": [-4.66, -3.84], "HSE06+rVV10": [-4.96, -3.69]}}, "landing_from_below": {"height_A": -3.54, "nearest_neighbours_A": {"Se": [2.71, 2.71, 2.71]}, "guest_hirshfeld_moment_muB": 0.65, "guest_bader_charge_e": 0.98, "largest_move_of_a_sheet_atom_A": 0.11, "cell_moment_muB": {"r²SCAN+rVV10": 0.0, "HSE06+rVV10": 0.0, "rev-vdW-DF2": 0.0, "RPBE": 0.0}, "highest_filled_and_lowest_empty_level_from_the_upper_vacuum_eV": {"r²SCAN+rVV10": [-4.55, -3.89], "HSE06+rVV10": [-4.82, -3.88]}}, "top_of_the_path": {"height_A": -0.63, "nearest_neighbours_A": {"Se": [2.31, 2.51, 2.51], "W": [2.53, 2.73, 3.1, 3.18]}, "guest_hirshfeld_moment_muB": 0.1, "guest_bader_charge_e": 1.6, "sheet_bonds_opened": ["Se–W from 2.54 to 3.81 Å", "Se–W from 2.52 to 4.66 Å"], "sheet_bonds_made": ["Se–W from 4.02 to 2.58 Å", "Se–W from 4.07 to 2.64 Å"], "largest_move_of_a_sheet_atom_A": 1.54, "cell_moment_muB": {"r²SCAN+rVV10": 2.0, "HSE06+rVV10": 2.0, "rev-vdW-DF2": 0.0, "RPBE": 0.0}, "highest_filled_and_lowest_empty_level_from_the_upper_vacuum_eV": {"r²SCAN+rVV10": [-4.87, -4.44], "HSE06+rVV10": [-5.13, -4.3]}, "energy_of_bending_the_sheet_alone_eV": 5.62}, "path": {"about": "From above to below, in r²SCAN+rVV10, without the finer mesh. Energies count from the landing from above, and the images' include the smearing's entropy.", "steps": [{"minimum_eV": 0.0, "height_A": 2.03, "nearest_neighbours_A": {"W": [2.79, 2.79, 2.79]}}, {"hop": "climbed", "top_eV": 4.44, "images_height_A": [2.03, 1.97, 1.31, 0.39, -0.63, -1.71, -2.91, -3.58, -3.6], "images_eV": [0.0, 2.06, 3.29, 4.37, 4.44, 3.65, 3.18, 1.14, 1.26], "images_cell_moment_muB": [2.0, 0.0, 0.0, 0.0, 2.0, 0.0, 0.0, 0.0, 2.0], "its_dips_relaxed": [{"minimum_eV": 1.12, "height_A": -3.55, "nearest_neighbours_A": {"Se": [2.71, 2.71, 2.71]}}]}, {"minimum_eV": 1.26, "height_A": -3.6, "nearest_neighbours_A": {"Se": [2.72, 2.72, 2.73]}}, {"hop": "not climbed, as it looked far lower than the highest"}, {"minimum_eV": 1.12, "height_A": -3.54, "nearest_neighbours_A": {"Se": [2.71, 2.71, 2.71]}}], "crosses_this_far_from_the_axis_A": 2.6, "higher_paths_tops_eV": [4.52, 4.52]}, "structures": {"about": "Cartesian positions in Å, from r²SCAN+rVV10, of the guest and of 24 of the sheet's atoms about its way.", "cell": [[14.846, 8.572, 0.0], [-14.846, 8.572, 0.0], [0.0, 0.0, 17.0]], "empty": ["W 1.53 0.88 -0.10", "Se 3.18 0.00 1.62", "Se 3.28 0.02 -1.70", "Se -4.93 2.85 1.68", "Se -4.95 2.86 -1.65", "W -1.53 0.88 -0.10", "Se 0.00 0.00 -1.87", "W -3.29 3.78 0.00", "Se -1.59 2.75 1.62", "Se -1.66 2.83 -1.70", "W 0.00 3.77 -0.04", "Se 1.59 2.75 1.62", "Se 1.66 2.83 -1.70", "Se 0.00 5.66 1.66", "Se 0.00 5.72 -1.66", "W -3.27 -1.89 -0.04", "Se -1.59 -2.75 1.62", "Se -1.62 -2.85 -1.70", "W 0.00 -1.77 -0.10", "Se 1.59 -2.75 1.62", "Se 1.62 -2.85 -1.70", "W -4.92 0.96 0.00", "Se -3.18 0.00 1.62", "Se -3.28 0.02 -1.70"], "landing_from_above": ["Mg 0.00 0.00 1.95", "W 1.64 0.95 -0.10", "Se 3.23 -0.01 1.64", "Se 3.32 -0.01 -1.71", "Se -4.94 2.85 1.67", "Se -4.95 2.86 -1.65", "W -1.64 0.95 -0.10", "Se 0.00 0.00 -1.75", "W -3.29 3.80 0.00", "Se -1.61 2.80 1.64", "Se -1.66 2.88 -1.71", "W 0.00 3.79 -0.03", "Se 1.61 2.80 1.64", "Se 1.66 2.88 -1.71", "Se 0.00 5.69 1.66", "Se 0.00 5.73 -1.66", "W -3.28 -1.90 -0.03", "Se -1.62 -2.79 1.64", "Se -1.67 -2.87 -1.71", "W 0.00 -1.90 -0.10", "Se 1.62 -2.79 1.65", "Se 1.67 -2.87 -1.71", "W -4.93 0.95 0.00", "Se -3.23 -0.01 1.64", "Se -3.32 -0.01 -1.71"], "landing_from_below": ["Mg -1.75 1.02 -3.67", "W 1.56 0.84 -0.10", "Se 3.18 -0.01 1.63", "Se 3.31 0.02 -1.70", "Se -4.93 2.85 1.66", "Se -4.98 2.87 -1.68", "W -1.60 0.93 -0.18", "Se 0.02 -0.01 -1.90", "W -3.31 3.80 -0.02", "Se -1.61 2.75 1.58", "Se -1.67 2.92 -1.75", "W 0.01 3.77 -0.04", "Se 1.59 2.72 1.61", "Se 1.68 2.83 -1.69", "Se 0.00 5.65 1.66", "Se 0.02 5.73 -1.66", "W -3.26 -1.89 -0.04", "Se -1.56 -2.74 1.60", "Se -1.61 -2.87 -1.69", "W 0.06 -1.77 -0.10", "Se 1.60 -2.75 1.63", "Se 1.64 -2.87 -1.70", "W -4.94 0.97 -0.02", "Se -3.18 0.02 1.58", "Se -3.36 -0.01 -1.75"], "top_of_the_path": ["Mg -2.11 1.68 -0.80", "W 1.71 0.79 -0.13", "Se 3.24 -0.05 1.65", "Se 3.39 -0.02 -1.74", "Se -4.89 2.92 1.59", "Se -4.99 2.90 -1.74", "W -1.55 -0.66 -0.03", "Se 0.11 -0.09 -1.82", "W -3.37 4.02 -0.15", "Se -1.64 2.89 1.34", "Se -1.62 3.49 -2.16", "W 0.01 3.97 -0.18", "Se 1.50 2.73 1.51", "Se 1.66 2.83 -1.72", "Se -0.01 5.74 1.63", "Se 0.05 5.94 -1.71", "W -3.64 -2.08 0.06", "Se -1.52 -2.63 1.63", "Se -1.64 -2.78 -1.59", "W 0.46 -2.07 -0.13", "Se 1.82 -2.86 1.73", "Se 1.90 -3.00 -1.86", "W -5.04 0.99 -0.04", "Se -3.35 -0.02 1.63", "Se -3.49 -0.21 -1.72"]}, "notes_on_the_results": {"doubts": ["The top is a crossing of two electronic states, and not a smooth saddle. Other functionals would put that crossing elsewhere, so their single points there are probably too low."]}, "run_times": ["relaxation with r²SCAN+rVV10 in our DFT code (3 atoms): 8 s on 8 vCPUs (AMD EPYC).", "starting structures, relaxed by the learned potential PET-MAD-S 1.6 (80 atoms): 46 s on 4 vCPUs (AMD EPYC).", "r²SCAN+rVV10 relaxations in our DFT code, with searches for lower electronic states, 22 runs (80 to 81 atoms): 137 to 1,288 s each on 16 vCPUs (AMD EPYC, Intel Xeon).", "a search for resting places and paths, by the learned potential PET-MAD-S 1.6 (81 atoms): 887 s on 8 vCPUs (Intel Xeon).", "r²SCAN+rVV10 climbing elastic band in our DFT code, with a search for lower electronic states at its top, 2 runs (81 atoms): 1,985 to 3,870 s each on 16 vCPUs (AMD EPYC).", "single points in our DFT code, with searches for lower electronic states, by r²SCAN+rVV10, rev-vdW-DF2, RPBE, 5 runs (1 to 81 atoms): 26 to 3,750 s each on 16 vCPUs (AMD EPYC, Intel Xeon).", "HSE06+rVV10 single point in our DFT code, started from r²SCAN+rVV10's, with searches for lower electronic states, 3 runs (81 atoms): 2,298 to 9,508 s each on 16 vCPUs (Intel Xeon).", "single points in our DFT code, with searches for lower electronic states, by r²SCAN+rVV10 (80 atoms): 780 s on 16 vCPUs (Intel Xeon).", "HSE06+rVV10 single point in our DFT code, started from r²SCAN+rVV10's, with searches for lower electronic states, 2 runs (1 to 80 atoms): 22 to 42 s each on one H100.", "r²SCAN+rVV10 relaxation of the solid metal in our DFT code (2 atoms): 8 s on 8 vCPUs (AMD EPYC)."]}